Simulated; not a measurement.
{"formula": "Ti2Ni2InSb", "space_group": "I-42d", "property": "Raman spectrum", "method": {"name": "harmonic modes at Γ, from force constants, Born charges and Raman tensors by perturbation theory in r²SCAN, with Placzek's formula for a powder's areas at 532 nm and 300 K, off resonance", "program": "The DFT code, with our own scripts for the modes, their symmetries and their areas", "known_error": "In our tests on 40 insulators, half of 110 measured Raman lines were met within 1.4%, and nine in ten within 7%."}, "notes": ["Strongest means of largest area. Widths aren't calculated, and a narrow line may stand taller.", "Only a few kinds of bond are examined in naming a mode's motion, so it may also stretch others.", "Stability away from Γ wasn't calculated.", "The values leave out spin–orbit coupling.", "The remaining notes are on the crystal's structure and ground state.", "In an intermetallic compound, boride, carbide or silicide of a transition metal, the gap in r²SCAN can be too wide as well as too narrow."], "caution": "Some of these results are doubtful; see the notes after them.", "values": {"lines_allowed_by_symmetry": 20, "strongest_line_cm-1": null, "strongest_line_percent_of_area": null, "strongest_line_efficiency_1e-9_per_cm_per_sr": null, "total_efficiency_1e-9_per_cm_per_sr": null, "lines": [{"frequency_cm-1": 104, "symmetry": "E", "area_percent_of_strongest": null, "kinetic_energy_and_motion": "In 70%"}, {"frequency_cm-1": 109, "symmetry": "E", "area_percent_of_strongest": null, "kinetic_energy_and_motion": "Sb 47%, In 22%, Ti 15%"}, {"frequency_cm-1": 113, "symmetry": "B1", "area_percent_of_strongest": null, "kinetic_energy_and_motion": "In 56%, Ti 27%, Sb 16%"}, {"frequency_cm-1": 120, "symmetry": "E", "area_percent_of_strongest": null, "kinetic_energy_and_motion": "Sb 56%, Ti 21%, In 20%"}, {"frequency_cm-1": 133, "symmetry": "B2", "area_percent_of_strongest": null, "kinetic_energy_and_motion": "Sb 41%, In 39%, Ni 19%"}, {"frequency_cm-1": 136, "symmetry": "B1", "area_percent_of_strongest": null, "kinetic_energy_and_motion": "Sb 60%, In 20%, Ni 18%"}, {"frequency_cm-1": 199, "symmetry": "E", "area_percent_of_strongest": null, "kinetic_energy_and_motion": "Ni 63%, Ti 36%"}, {"frequency_cm-1": 211, "symmetry": "E", "area_percent_of_strongest": null, "kinetic_energy_and_motion": "Ni 65%, Ti 32%; stretches Ni–Sb"}, {"frequency_cm-1": 215, "symmetry": "A1", "area_percent_of_strongest": null, "kinetic_energy_and_motion": "Ni 94%"}, {"frequency_cm-1": 219, "symmetry": "E", "area_percent_of_strongest": null, "kinetic_energy_and_motion": "Ti 36%, In 28%, Ni 19%"}, {"frequency_cm-1": 219, "symmetry": "B2", "area_percent_of_strongest": null, "kinetic_energy_and_motion": "In 31%, Ti 31%, Ni 22%"}, {"frequency_cm-1": 232, "symmetry": "A1", "area_percent_of_strongest": null, "kinetic_energy_and_motion": "Ti 94%"}, {"frequency_cm-1": 245, "symmetry": "B1", "area_percent_of_strongest": null, "kinetic_energy_and_motion": "Ni 80%; stretches Ni–Sb"}, {"frequency_cm-1": 245, "symmetry": "B2", "area_percent_of_strongest": null, "kinetic_energy_and_motion": "Ni 75%"}, {"frequency_cm-1": 247, "symmetry": "E", "area_percent_of_strongest": null, "kinetic_energy_and_motion": "Ti 46%, Ni 46%"}, {"frequency_cm-1": 251, "symmetry": "B2", "area_percent_of_strongest": null, "kinetic_energy_and_motion": "Ni 57%, Ti 37%; stretches Ni–Sb"}, {"frequency_cm-1": 253, "symmetry": "E", "area_percent_of_strongest": null, "kinetic_energy_and_motion": "Ti 56%, Ni 21%"}, {"frequency_cm-1": 259, "symmetry": "E", "area_percent_of_strongest": null, "kinetic_energy_and_motion": "Ti 49%, Ni 24%, Sb 18%"}, {"frequency_cm-1": 261, "symmetry": "B1", "area_percent_of_strongest": null, "kinetic_energy_and_motion": "Ti 72%"}, {"frequency_cm-1": 270, "symmetry": "E", "area_percent_of_strongest": null, "kinetic_energy_and_motion": "Ti 71%, Sb 20%"}], "optical_modes_by_where_symmetry_allows_them": {"Raman": "2A1 + 4B1", "Raman and infrared": "4B2 + 10E", "neither Raman nor infrared": "3A2"}, "mean_electronic_permittivity": 22.96}, "structure": {"cell": {"a": 5.901, "c": 11.818}, "sites": [["Ti", "8c", 0, 0, 0.2461], ["Ni", "8d", 0.2599, 0.25, 0.125], ["In", "4a", 0, 0, 0], ["Sb", "4b", 0, 0, 0.5]], "relaxed_in": "r²SCAN", "starting_structure": "a calculated one from the Open Quantum Materials Database"}, "ground_state": {"method": "r²SCAN", "program": "dft", "energy_above_hull_meV_per_atom": 0, "magnetic_order": "none"}, "notes_on_the_results": {"notes": ["In r²SCAN the least direct gap is only 0.53 eV, under our limit of 0.7 eV, below which a response of third order depends strongly on the gap, and may not be converged. So the lines' areas are unsettled, and nothing that rests on them counts as a value.", "By the unsettled areas, the line of largest area, at 232 cm⁻¹ and of symmetry A1, has an efficiency of 5941 × 10⁻⁹ per cm and steradian, and 25% of the area of all the transverse lines. Together, they have 23525 × 10⁻⁹ per cm and steradian.", "In the vibration at 232 cm⁻¹, with the largest move of an atom taken as 0.1 Å, the first-order changes of length include −0.04 to +0.05 Å for Ti–Ni (2.55 to 2.56 Å long).", "With a least direct gap of only 0.53 eV in r²SCAN, the Raman strengths are rough, and in our test a gap of 1.2 eV gave ZnO the wrong strongest line. They grow fast as a gap narrows, so any error in the gap shows in them, and a laser of 2.33 eV that is near the real gap, or above it, gives other strengths, by resonance.", "Polar modes are given at their transverse frequencies, with only the Raman area that is scattered within about 15 cm⁻¹ of those. Their longitudinal and oblique waves scatter at other frequencies, up to 286 cm⁻¹, and are left out of the lines, the total and the shares.", "The remaining notes are on the crystal's structure and ground state.", "An estimate puts this formula's other structure higher. It rests on a stored DFT result in the DFT code's r²SCAN."]}, "run_times": {"this_property": ["r²SCAN DFPT Γ-point phonons, permittivity and Born charges with their ground state (12 atoms, 200 k-points, further k-points of its own for the field's response): 1.9 min on 16 vCPUs (AMD EPYC).", "r²SCAN DFPT Raman tensors and χ⁽²⁾ with their ground state (12 atoms, 4×4×4 k-mesh, 9×9×9 k-mesh for the density and further k-points of its own for the field's response): 5.8 min on 16 vCPUs (AMD EPYC).", "Together these used 2.0 vCPU-hours."]}}